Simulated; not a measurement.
{"formula": "Pd5P2", "space_group": "C2/c", "property": "electric field gradients and quadrupole couplings", "method": {"name": "r²SCAN", "program": "dft", "known_error": "In our tests on 74 crystals, 83 quadrupole couplings of various elements lay typically 10% from the measured ones, and within 25% four times in five, though small ones can be far off."}, "notes": ["The gradients are for atoms at rest. Vzz is the tensor's principal value of largest size. A site's number counts its element's sites in the structure's order."], "caution": "Some of these results are doubtful; see the notes after them.", "values": {"sites": {"Pd1": {"Vzz_1e21_V_per_m2": null}, "Pd2": {"Vzz_1e21_V_per_m2": null}, "Pd3": {"Vzz_1e21_V_per_m2": null}, "P": {"Vzz_1e21_V_per_m2": 1.91, "asymmetry": 0.37, "Vzz_axis": "at 83° to its shortest bond (to Pd)"}}}, "structure": {"cell": {"a": 13.217, "b": 5.67, "c": 5.654, "beta": 100.26}, "sites": [["Pd", "4e", 0, 0.0499, 0.25], ["Pd", "8f", 0.0927, 0.4052, 0.9358], ["Pd", "8f", 0.2155, 0.0976, 0.3007], ["P", "8f", 0.1177, 0.2158, 0.5867]], "relaxed_in": "r²SCAN", "starting_structure": "a calculated one from the Alexandria database"}, "ground_state": {"method": "r²SCAN", "program": "dft", "energy_above_hull_meV_per_atom": 16, "magnetic_order": "none"}, "notes_on_the_results": {"notes": ["In 10²¹ V/m², Vzz comes out as −1.05 (asymmetry 0.62) at Pd1, +6.0 (asymmetry 0.80) at Pd2 and −6.04 (asymmetry 0.46) at Pd3. That isn't given as a value, since it's what is left of large parts that cancel, on which our codes have disagreed.", "By Löwdin's projections, P's p orbital along the axis of Vzz holds 1.18 electrons, and the two across it 1.21 each on average. These counts move charge from anions to cations, so they compare only between sites with like neighbours, and to about 0.03 electron. In our tests an imbalance of under 0.2 electron followed the gradient poorly.", "The remaining notes are on the crystal's structure and ground state.", "Learned potentials relaxed some other structures of this formula and put them higher, and DFT didn't calculate them, so one may still be lower."]}, "run_times": {"this_property": ["r²SCAN single point with electric field gradients, 2 runs (14 atoms): 14 s (420 k-points) and 29 s (960 k-points) on 16 vCPUs (AMD EPYC).", "r²SCAN single point (14 atoms, 420 k-points): 21 s on 16 vCPUs (AMD EPYC).", "Together these used 17 vCPU-minutes."]}}